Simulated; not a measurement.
{"formula": "RbPb2NpI8", "space_group": "P2/m", "property": "magnetic ground state among collinear orders", "method": {"name": "r²SCAN+U (U = 1 eV on Np)", "program": "dft", "known_error": "Our tests don't give its error for the magnetic order of a compound of Np or Pu, and it can choose the wrong order, or give one to a crystal that really has none."}, "notes": ["The moments are spins alone, and a site's is that within a sphere whose radius is about 0.4 of its atom's shortest bond.", "The values with spin–orbit coupling rest on a further run, with no atom moved and the spins started along c. All the others leave it out. A small change in an actinide's spin doesn't show that the coupling matters little.", "The moments on neptunium are the spins alone, without the orbital moment, which opposes the spin and is usually as large or larger. The real moments on neptunium, and their order, may be quite different, or they may vanish.", "With spin–orbit coupling a gap in r²SCAN+U is usually too narrow, so it needn't be nearer the real one than the gap without."], "caution": "Some of these results are doubtful; see the notes after them.", "structure": {"cell": {"a": 7.462, "b": 9.801, "c": 7.838, "beta": 90.87}, "sites": [["Rb", "1a", 0, 0, 0], ["Pb", "2l", 0.5, 0.2482, 0.5], ["Np", "1b", 0, 0.5, 0], ["I", "2m", 0.2643, 0, 0.6252], ["I", "2n", 0.2406, 0.5, 0.6679], ["I", "4o", 0.2577, 0.2793, 0.154]], "relaxed_in": "r²SCAN+U (U = 1 eV on Np)", "starting_structure": "a calculated one from the Alexandria database"}, "values": {"magnetic_order": "ferromagnetic", "kind_of_order_is_decided_in_this_method": false, "net_moment_μB_per_formula_unit": 4.0, "magnetisation_T": 0.081, "site_moments_μB": {"Np": 3.87}, "with_spin_orbit": {"sizes_of_spin_moments_μB": {"Np": 3.74}, "net_spin_moment_μB_per_formula_unit": 3.89}, "without_it_on_the_same_k_points": {"sizes_of_spin_moments_μB": {"Np": 3.87}, "net_spin_moment_μB_per_formula_unit": 4.0}, "list_of_orders": [{"order": "spins opposed in all of the Np–Np pairs at 7.46 Å, none at 7.84 Å and all at 9.80 Å", "energy_meV_per_magnetic_atom": -0.6}, {"order": "spins opposed in none of the Np–Np pairs at 7.46 Å, all at 7.84 Å and all at 9.80 Å", "energy_meV_per_magnetic_atom": -0.4}, {"order": "spins opposed in all of the Np–Np pairs at 7.46 Å, none at 7.84 Å and none at 9.80 Å", "energy_meV_per_magnetic_atom": -0.1}, {"order": "spins opposed in none of the Np–Np pairs at 7.46 Å, none at 7.84 Å and all at 9.80 Å", "energy_meV_per_magnetic_atom": 0.0}, {"order": "parallel spins", "energy_meV_per_magnetic_atom": 0}]}, "ground_state": {"method": "r²SCAN+U", "program": "dft", "energy_above_hull_meV_per_atom": 56}, "notes_on_the_results": {"notes": ["By their coarse meshes of k-points, the list's energies can be several meV off.", "The magnetic order is undecided, since the lowest states are too close to rank with confidence. One of them has opposed spins and no net moment, and the values are for another. The spins lie 7.5 Å or more apart and hardly couple, so they would be paramagnetic at all but the lowest temperatures.", "This is the lowest state found from eight collinear starts. The list's distances and energies, per Np, are from rougher runs with fewer k-points, on the structure relaxed from parallel spins. With the full k-points, and relaxed only where that promised a gain, the best other state lies 0.2 meV per Np higher. The gap depends on the order: in r²SCAN+U and on the same k-points, another state, with opposed spins and no net moment, has a gap that is 0.10 eV wider. The list leaves out further states, from +0.1 up.", "The electrons with a U may settle in several states, and this is the lowest that a search found in this cell. A run that starts from free atoms' orbitals, with high parallel spins, ends instead in another insulating state. That lies 4 meV per atom above the lowest state that a search of the orbitals finds, with both on a starting guess that a learned potential had relaxed and DFT hadn't."]}}